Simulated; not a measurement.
{"formula": "Ca7Pd2Ag2", "space_group": "Imm2", "property": "optical response and colour of a metal", "method": {"name": "r²SCAN", "program": "dft", "known_error": "In our tests on 21 metals, its reflectance near 633 nm missed the measured one by 4 percentage points in the median, but by 19 to 28 in copper, TiN and AuAl₂, and in an earlier test by 38 in VN."}, "notes": ["The spectrum is that of independent particles, without local fields or spin–orbit coupling. The free electrons' damping isn't calculated, but taken as 0.1 eV. The transitions between bands are smeared by 0.1 eV, and their lifetimes, which would smooth peaks and dips, are left out.", "A reflectance is a flat surface's at normal incidence, and the colour is that of its mirror reflection in daylight. They and ε are means over polarisations. The film is free-standing and has that mean ε, and the sunlight is AM1.5G. The sphere is far smaller than the wavelength, and a value for a range is a mean over photon energy.", "The lowest plasmon is taken as the first energy at which ε₁ rises through zero with an ε₂ under 2, or under 5 if that zero is sharp. The strongest peak of energy loss can lie far higher. Over 8 eV ε₁ often grazes zero, so the plasmon can be many eV wide, and another zero could have counted. Its energy hasn't been tested against measurement."], "values": {"unscreened_plasma_energy_of_free_electrons_eV": 3.23, "least_unscreened_plasma_energy_over_polarisations_eV": 3.1, "polarisation_of_plasmon_and_onset": "none, as they are those of the mean ε", "lowest_plasmon_eV": 9.06, "interband_onset_eV": null, "reflectance_percent": {"450 nm": 52, "550 nm": 65, "633 nm": 71, "650 nm": 73}, "permittivity_at_633_nm": {"ε1": -9.5, "ε2": 6.9}, "interband_ε2": {"0.5 eV": 68, "0.75 eV": 41, "1 eV": 39, "1.25 eV": 28, "1.5 eV": 17, "2 eV": 6.6, "3 eV": 4.2, "5 eV": 2.9}, "plasmonic_quality_−ε1/ε2_at_633_nm": 1.4, "colour_CIELAB": {"L*": 84, "a*": 1, "b*": 12, "C*": 12}, "sunlight_absorbed_by_an_opaque_piece_percent": 32, "daylight_through_a_10_nm_film_percent": 51, "width_of_hyperbolic_range_eV": 0.0, "absorption_of_a_small_sphere_in_water_um2_per_um3": {"400 to 700 nm": 46, "700 to 1350 nm": 4.7}, "mean_interband_ε2_from_800_to_2500_nm": 36}, "structure": {"cell": {"a": 4.148, "b": 15.682, "c": 9.686}, "sites": [["Ca", "2a", 0, 0, 0], ["Ca", "4d", 0, 0.1192, 0.4107], ["Ca", "4d", 0, 0.3138, 0.6174], ["Ca", "4d", 0, 0.3597, 0.2472], ["Pd", "4d", 0, 0.2381, 0.9162], ["Ag", "2a", 0, 0, 0.6709], ["Ag", "2b", 0, 0.5, 0.7411]], "relaxed_in": "r²SCAN", "starting_structure": "a calculated one from the Alexandria database"}, "ground_state": {"method": "r²SCAN", "program": "dft", "energy_above_hull_meV_per_atom": 35, "magnetic_order": "none"}, "notes_on_the_results": {"notes": ["The free electrons' plasma energy is 3.23 eV (3.4 along a, 3.1 along b and 3.1 along c). The mean ε₁ first rises through zero at 5.18 eV, but with an ε₂ of 2.8 that is too damped to count as a plasmon. With such a loss a zero counts only if its width is under a fifth of its energy, and this one's width is more than that energy. The lowest zero that is sharp, or has little loss, is the plasmon at 9.06 eV.", "The mean ε₂ of the transitions between bands is already over 1 at 0.3 eV, the lowest energy that is looked at, so no onset is given. A clear window, in which it stays under 1 just above the plasmon, is looked for only where the plasmon lies under 5 eV.", "At 633 nm, depending on the polarisation, it reflects 66% along a, 73% along b and 74% along c, a contrast of 8 points.", "Between 0.5 and 5 eV, a small sphere of it in water absorbs with its most prominent peak at 4.24 eV, where its cross-section for each volume is 85 μm² per μm³ and ε is −0.96 + 3.1i. The sphere's plasmon needs ε₁ near −3.5 and a small ε₂.", "From 5.48 eV to 5.94 eV, ε₁ is negative for one polarisation and positive for another, and that is the widest of several such stretches. But to count as hyperbolic it has to be larger in size than ε₂ in both, and no such range is 0.05 eV wide. Within that stretch it comes nearest at 5.68 eV, where ε is −0.65 + 2.9i along a, 0.31 + 2.6i along b and −0.55 + 2.9i along c."]}, "run_times": {"this_property": ["r²SCAN single point with independent-particle optics (11 atoms, 216 k-points, 108-point k-mesh for the optics, 206 bands, k·p interpolation between the k-points): 3.6 min on 4 vCPUs (AMD EPYC)."]}}